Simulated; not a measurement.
{"formula": "NaNb2PS10", "space_group": "C2/c", "property": "one free layer's structure and bands, and the energy to peel it off the crystal", "method": {"name": "r²SCAN+rVV10, with HSE06 for the gap that is marked so", "program": "dft", "known_error": "In our tests its exfoliation energies lay within the wide scatter of measurements for three crystals and 35% under the one measurement for a fourth, the gaps of 11 monolayers were on average a fifth narrower than tunnelling spectra give on a substrate (which itself narrows them), and the ionisation energies of three dichalcogenides were within 0.15 eV of the usual values on a substrate, so that with the narrow gaps their affinities came out 0.4 to 0.6 eV too large, while wide-gap BN's ionisation energy was 1.5 eV too small. Those tests were all without HSE06."}, "notes": ["X lies along the layer's a, and Y along its b.", "Here k is in the reciprocal vectors of the layer's cell.", "The layer's values leave out spin–orbit coupling.", "The shortest contact between the crystal's layers is S–S.", "The layer was relaxed with about 14 Å of vacuum between its images, keeping its symmetry, and wasn't tested for distortions or unstable vibrations. Its cell is converged to about 0.3% by its stress, with any steps made between relaxations in fixed cells.", "The space group and the ground state are the bulk crystal's, as are the sizes of the errors in the later notes, though their warnings about the method hold for the layer too.", "The remaining notes are on the crystal's structure and ground state.", "The gap in r²SCAN+rVV10 is typically 20 to 30% too narrow, by our tests."], "caution": "Some of these results are doubtful; see the notes after them.", "structure": {"free_layer": {"layer_group_in_its_standard_setting": "p2/b11", "cell": {"a": 7.749, "b": 12.926, "gamma": 90.0}, "columns": ["element", "x", "y", "height_Å"], "atoms": [["Na", 0.0027, 0.8806, -1.421], ["Na", 0.9973, 0.3806, -1.421], ["Na", 0.0027, 0.6194, 1.421], ["Na", 0.9973, 0.1194, 1.421], ["Nb", 0.4381, 0.4897, -3.536], ["Nb", 0.5619, 0.9897, -3.536], ["Nb", 0.4331, 0.7814, -3.533], ["Nb", 0.5669, 0.2814, -3.533], ["Nb", 0.4331, 0.7186, 3.533], ["Nb", 0.5669, 0.2186, 3.533], ["Nb", 0.4381, 0.0103, 3.536], ["Nb", 0.5619, 0.5103, 3.536], ["P", 0.1023, 0.6324, -2.589], ["P", 0.8977, 0.1324, -2.589], ["P", 0.1023, 0.8676, 2.589], ["P", 0.8977, 0.3676, 2.589], ["S", 0.3808, 0.3616, -5.311], ["S", 0.6192, 0.8616, -5.311], ["S", 0.3711, 0.9103, -5.295], ["S", 0.6289, 0.4103, -5.295], ["S", 0.4438, 0.6355, -5.262], ["S", 0.5562, 0.1355, -5.262], ["S", 0.3502, 0.1367, -3.979], ["S", 0.6499, 0.6367, -3.979], ["S", 0.1014, 0.7638, -3.734], ["S", 0.8985, 0.2637, -3.734], ["S", 0.1058, 0.5007, -3.719], ["S", 0.8942, 0.0007, -3.719], ["S", 0.3485, 0.6354, -1.765], ["S", 0.6515, 0.1354, -1.765], ["S", 0.3761, 0.9214, -1.732], ["S", 0.6239, 0.4214, -1.732], ["S", 0.3871, 0.3522, -1.698], ["S", 0.6129, 0.8522, -1.698], ["S", 0.0924, 0.1317, -1.283], ["S", 0.9076, 0.6317, -1.283], ["S", 0.0924, 0.3683, 1.283], ["S", 0.9076, 0.8683, 1.283], ["S", 0.3871, 0.1478, 1.698], ["S", 0.6129, 0.6478, 1.698], ["S", 0.3761, 0.5786, 1.732], ["S", 0.6239, 0.0786, 1.732], ["S", 0.3485, 0.8646, 1.765], ["S", 0.6515, 0.3646, 1.765], ["S", 0.1058, 0.9993, 3.719], ["S", 0.8942, 0.4993, 3.719], ["S", 0.1014, 0.7362, 3.734], ["S", 0.8985, 0.2363, 3.734], ["S", 0.3502, 0.3633, 3.979], ["S", 0.6499, 0.8633, 3.979], ["S", 0.4438, 0.8645, 5.262], ["S", 0.5562, 0.3645, 5.262], ["S", 0.3711, 0.5897, 5.295], ["S", 0.6289, 0.0897, 5.295], ["S", 0.3808, 0.1384, 5.311], ["S", 0.6192, 0.6384, 5.311]], "relaxed_in": "r²SCAN+rVV10"}, "bulk_crystal": {"cell": {"a": 24.829, "b": 7.773, "c": 12.921, "beta": 91.41}, "sites": [["Na", "8f", 0.0576, 0.0038, 0.115], ["Nb", "8f", 0.1413, 0.4332, 0.2218], ["Nb", "8f", 0.1418, 0.44, 0.5132], ["P", "8f", 0.1037, 0.1039, 0.3697], ["S", "8f", 0.0512, 0.0904, 0.8717], ["S", "8f", 0.0678, 0.3858, 0.6473], ["S", "8f", 0.0685, 0.3778, 0.0784], ["S", "8f", 0.0702, 0.3488, 0.3648], ["S", "8f", 0.1489, 0.1017, 0.2393], ["S", "8f", 0.1508, 0.1093, 0.5018], ["S", "8f", 0.1579, 0.3474, 0.8666], ["S", "8f", 0.2112, 0.451, 0.3708], ["S", "8f", 0.2126, 0.3688, 0.097], ["S", "8f", 0.2132, 0.3834, 0.6445]], "relaxed_in": "r²SCAN+rVV10", "starting_structure": "a calculated one from the Materials Project"}}, "values": {"exfoliation_energy_meV_per_Å2": 18.1, "exfoliation_energy_meV_per_atom": 32, "layer_band_gap_eV": 1.87, "layer_gap_is_direct": null, "layer_least_direct_gap_eV": 1.87, "layer_least_direct_gap_at": "a point near k = (0.5, 0.06)", "layer_band_gap_hse06_eV": 2.58, "layer_ionisation_energy_eV": 5.44, "layer_electron_affinity_eV": 3.58, "layer_magnetic_order": "none", "layer_thickness_between_outermost_nuclei_Å": 10.62, "layer_strain_when_freed_percent": {"least": -0.3, "greatest": 0.0}, "layer_spacing_in_the_crystal_Å": 12.41, "shortest_contact_between_layers_Å": 3.22}, "ground_state": {"method": "r²SCAN+rVV10", "program": "dft", "energy_above_hull_meV_per_atom": 0, "magnetic_order": "none"}, "notes_on_the_results": {"notes": ["The layer's gap comes out indirect, with its valence top at a point near k = (0.5, 0.17) and its conduction bottom at X, but by under 0.1 eV, too little for the method to settle.", "In HSE06, by the DFT code, at the same positions and without spin–orbit coupling, the layer's gap is 2.58 eV, direct or nearly so. The crystal's gap in HSE06 is 2.53 eV."]}, "run_times": {"this_property": ["r²SCAN+rVV10 single point, 11 runs (56 atoms): from 13 s to 21 s (both of those: 18 k-points) on 16 vCPUs (AMD EPYC), summing to 3.0 min.", "r²SCAN+rVV10 relaxation in a fixed cell, 4 runs (56 atoms, 6 k-points, cell with vacuum): from 29 s (5 steps) to 82 s (8 steps) on 16 vCPUs, summing to 3.0 min.", "r²SCAN+rVV10 single point with band energies, 6 runs (56 atoms, 6 k-points, cell with vacuum): from 22 s (bands at 5 k-points) to 78 s (bands at 43 k-points) on 16 vCPUs (AMD EPYC), summing to 5.3 min.", "HSE06 single point with band energies, 2 runs (56 atoms): 79 s (4 k-points, bands at 3 k-points, cell with vacuum) and 2.5 min (6 k-points, bands at 5 k-points) on 32 vCPUs.", "Together these used 5.1 vCPU-hours."]}}